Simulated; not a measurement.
{"formula": "KBaHgAs", "space_group": "F-43m", "property": "refractive index and optical absorption", "method": {"name": "r²SCAN with spin–orbit coupling, by independent particles, with the shift that would give HSE06's gap without the coupling, and without excitons, local fields or phonons", "program": "dft", "known_error": "In our tests it missed 15 measured gaps of compounds of Tl, Pb or Bi by 0.4 eV on average, mostly too low, and eight refractive indices were 4% too high."}, "notes": ["Each transition is smeared by 0.1 eV, which limits how well an onset is placed.", "The onsets share the error of HSE06's gap. In our tests on 150 semiconductors to which it gave 1 to 4 eV, HSE06 missed the measured gap by 0.3 eV on average, and was up to about 1 eV too narrow in ionic ones.", "The remaining notes are on the crystal's structure and ground state.", "Without spin–orbit coupling, a narrow gap in r²SCAN+rVV10 of a compound of Sb, Te, Hg or Tl can be too wide as well as too narrow."], "caution": "Some of these results are doubtful; see the notes after them.", "structure": {"cell": {"a": 7.945}, "sites": [["K", "4a", 0, 0, 0], ["Ba", "4b", 0.5, 0.5, 0.5], ["Hg", "4c", 0.25, 0.25, 0.25], ["As", "4d", 0.75, 0.75, 0.75]], "relaxed_in": "r²SCAN+rVV10", "starting_structure": "a calculated one from the Alexandria database"}, "values": {"refractive_index_at_long_wavelengths": 3.86, "electronic_permittivity": 14.9, "refractive_index_at_589_nm": 4.43, "abbe_number": null, "onset_of_direct_absorption_at_1_per_μm_eV": 1.24, "onset_above_band_gap_eV": 0.21, "onset_of_direct_absorption_at_10_per_μm_eV": 1.34, "direct_absorption_at_589_nm_per_μm": 66, "efficiency_of_an_ideal_solar_cell_0.5_μm_thick_by_direct_absorption_percent": 25.7}, "ground_state": {"method": "r²SCAN+rVV10", "program": "dft", "energy_above_hull_meV_per_atom": 40, "magnetic_order": "none"}, "notes_on_the_results": {"notes": ["Every transition is moved up by 0.21 eV, which without the coupling would make the least direct gap 1.55 eV, as in HSE06. The coupling narrows r²SCAN's least direct gap by 0.31 eV, to 1.03 eV, which the shift makes 1.24 eV. It narrows r²SCAN's band gap by 0.08 eV, and the same change turns the 1.11 eV in HSE06 into 1.03 eV.", "Up to 8 eV, the mean ε₂, smoothed by 0.1 eV, has peaks of 26 at 1.5 eV, 25 at 2.1 eV and 6.1 at 6.8 eV.", "Light of 589 nm lies above the direct gap, so the index there is the real part of a complex one, which we haven't tested and which can change fast with the wavelength. The index doesn't rise from 656 nm to 486, where it is 4.11 and 2.53, so it has no Abbe number.", "Sunlight (AM1.5G) offers 46.6 mA/cm² above the band gap of 1.03 eV, of which a film 500 nm thick on a mirror, with no reflection at its front, absorbs 38.1 by direct transitions. With only the radiative loss of a perfect absorber with that gap, a film's efficiency would be 25.7%.", "Without the coupling, by the same functional and shift, absorption would reach 1 per μm at 1.55 eV, which is 0.44 eV above its band gap of 1.11 eV; at 589 nm the absorption would be 45 per μm and the index 3.68; a film's efficiency would be 20.2%."]}, "run_times": {"this_property": ["r²SCAN single point, 2 runs (4 atoms): 8 s (4×4×4 k-mesh) and 8 s (7×7×7 k-mesh) on 4 vCPUs (Intel Xeon).", "r²SCAN single point with band energies, 6 runs (4 atoms, 4×4×4 k-mesh): from 8 s (bands at 32 k-points) to 14 s (bands at 39 k-points) on 4 vCPUs (Intel Xeon), summing to 60 s.", "HSE06 single point with band energies (4 atoms, 5×5×5 k-mesh, bands at 4 k-points): 19 s on 16 vCPUs (Intel Xeon).", "r²SCAN+SOC single point with band energies (4 atoms, 4×4×4 k-mesh, with a search for the band edges over many further k-points): 15 s on 16 vCPUs (Intel Xeon).", "r²SCAN+SOC single point with independent-particle optics (4 atoms, 6×6×6 k-mesh, 30×30×30 k-mesh for the optics, 110 bands): 2.9 min on 16 vCPUs (Intel Xeon).", "r²SCAN single point with independent-particle optics (4 atoms, 6×6×6 k-mesh, 30×30×30 k-mesh for the optics, 55 bands): 41 s on 16 vCPUs (Intel Xeon).", "r²SCAN single point with independent-particle optics (4 atoms, 5×5×5 k-mesh, 55 bands, k·p interpolation between the k-points): 28 s on 4 vCPUs (Intel Xeon).", "Together these used 73 vCPU-minutes."]}}